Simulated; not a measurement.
{"formula": "SrNi6As2", "space_group": "P4/mmm", "property": "orbital make-up of the electronic states", "method": {"name": "r²SCAN, with Löwdin's projections of the states", "program": "our DFT code", "known_error": "In our tests on 61 crystals, our DFT code and VASP agreed within 0.05 eV on a centre and 1 point on a share nine times in ten, but another choice of orbitals often changes a share by 10 to 60% of itself, and typically moves a centre by 0.1 eV, or by 0.3 for an early metal's d and 0.7 for a metal's p."}, "notes": ["Our DFT code projects the states on free atoms' orbitals, made orthogonal by Löwdin's method, and our own script averages over energy, so counts and shares are approximate.", "A shell's centre is the mean energy of the middle 80% of its filled states, over all its element's atoms, and its marks are the means around their 10% and 90% points. Its count includes its share of the bonds, so a formally empty shell has one too.", "Energies are from the Fermi level, and states are counted down to −12 eV, or −17 for As 4s and As 4p. A shell may have gaps between its marks, so its centre is a mean and needn't be a level. Weight in a distant band can pull a mark far out, and the centre too.", "Densities of states are of both spins, and are converged to about 5%, except beside narrow peaks and in dips. Those at the Fermi level are averaged over about 0.1 eV, so beside a steep edge they take in its tail.", "The rest of the states lies in shells that aren't named, such as most elements' outer s, or in no orbital, as between the atoms. Most metals' empty p shells aren't projected on, so their neighbours' counts and shares take in part of that weight.", "The empty d shell of Sr is projected on for the shares, and not for the counts.", "The d shell of Sr is wide enough to take in part of the neighbours' states, so its weight at the Fermi level can be too high.", "The remaining notes are on the crystal's structure and ground state.", "r²SCAN can give a metal moments that are too large, or that the real one lacks, and can choose the wrong order."], "structure": {"cell": {"a": 4.02, "c": 8.316}, "sites": [["Sr", "1a", 0, 0, 0], ["Ni", "1b", 0, 0, 0.5], ["Ni", "1d", 0.5, 0.5, 0.5], ["Ni", "4i", 0, 0.5, 0.3379], ["As", "2h", 0.5, 0.5, 0.1988]], "relaxed_in": "r²SCAN", "starting_structure": "a calculated one from the Alexandria database"}, "values": {"filled_shells": {"Ni 3d": {"electrons_per_atom": 8.9, "centre_eV": -1.91, "lower_mark_eV": -3.8, "upper_mark_eV": -0.5}, "As 4s": {"electrons_per_atom": 1.7, "centre_eV": -11.79, "lower_mark_eV": -12.6, "upper_mark_eV": -6.5}, "As 4p": {"electrons_per_atom": 4.1, "centre_eV": -4.03, "lower_mark_eV": -5.9, "upper_mark_eV": -1.2}}, "states_at_the_fermi_level_per_eV_per_atom": 0.77, "mean_states_per_eV_per_atom_in_ranges_from_the_fermi_level": {"−1.5 to 0 eV": 1.85, "−0.3 to 0 eV": 1.17, "0 to 0.3 eV": 0.65, "0 to 1.5 eV": 0.5}, "shares_at_the_fermi_level_percent": {"Ni 3d": 76, "As 4p": 13, "Sr 4d": 3, "As 4s": 1, "the rest": 7}, "states_at_the_fermi_level_per_eV_per_atom_of_its_element": {"Sr 4d": 0.22, "Ni 3d": 0.87, "As 4s": 0.031, "As 4p": 0.44}}, "ground_state": {"method": "r²SCAN", "program": "our DFT code", "energy_above_hull_meV_per_atom": 93, "magnetic_order": "ferromagnetic"}, "notes_on_the_results": {"notes": ["Within 1.5 eV of the Fermi level the density of states, per eV and atom and averaged over about 0.1 eV, is highest (2.65) at −0.75 eV. It stays above half of that from −1.93 to −0.58 eV, which reaches beyond those 1.5 eV. Within 1.5 eV of the Fermi level it is lowest (0.31) at +1.30 eV."]}, "run_times": {"this_property": ["Our DFT code, r²SCAN single point with density of states, 2 runs (9 atoms, 405 k-points, 2,048-point k-mesh for the density of states, spin-polarised): 50 to 92 s each on 16 vCPUs (Intel Xeon).", "Of these, the runs added for the analysis of the shells (methods run: r²SCAN) used 25 vCPU-minutes.", "Of these, the runs added for the analysis of the Fermi level (methods run: r²SCAN) used 13 vCPU-minutes.", "A calculation may also rest on runs that weren't added for it."]}}